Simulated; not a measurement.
{"material": "amorphous As₇Se₆₀S₃₃", "nominal_atomic_percent": {"As": 7.0, "S": 33.0, "Se": 60.0}, "how_its_cells_were_made": "A learned potential (a NEP) cooled 6 melts of about 100 atoms (starting temperature 1200 K) at 0.7 K/ps, under 0.3 GPa, and another, PET-MAD, annealed them. VASP, in r²SCAN+rVV10 without spin, then relaxed each glass's atoms and volume at 0 K. The melts were cooled under a load, which was chosen to bring six trial glasses near their measured densities. So fast a quench leaves more disorder than a real glass has, and the composition may really crystallise or unmix.", "cells": 6, "density": {"method": "The volume that VASP's r²SCAN+rVV10 gave after the learned potential's quench.", "known_error": "It was about 4% under the measured density in 32 chalcogenide glasses and films.", "g_per_cm3": 3.48}, "thermal_conductivity": {"method": "Calculated by the harmonic theory of Allen and Feldman, in r²SCAN+rVV10 without spin, by our plane-wave PAW DFT code. That relaxed each cell's atoms again at its volume, to 0.003 eV/Å, and found its force constants by perturbation theory, at 300 eV and Γ. They were interpolated to 4×4×4 wavevectors, with the long-ranged forces of the Born charges. A mode's diffusivity sums its couplings to the others by the heat flux, and we gave that sum's delta function a Gaussian's standard deviation of 0.4 to 0.43 meV, which is four spacings of the lower half of the modes. The modes have Bose–Einstein statistics, and the structure is frozen at every temperature. Anharmonicity, the long free paths of sound waves, any electrons' heat and a film's interfaces are left out.", "known_error": "It usually reads low, and it failed its check on changes. For about 35 chalcogenide glasses and films at room temperature, it gave a median of about 0.75 of the measured value, and 0.6 to 1.15 for eight in ten. Most bulk selenides read about 0.7, as did Ge₂Sb₂Te₅, the best-measured film, while one laboratory's films and two Te-rich glasses mostly read high. It followed the changes among bulk Ge–Ga–Se glasses, but among like tellurides it did worse than assuming none. Other temperatures are unchecked, and many such glasses soften or crystallise below 600 K.", "numerical_tests": "In tests on about ten chalcogenide cells, another k-point moved the value at 300 K by up to 4%, and the recommended 500 eV by about 1% at most. Leaving out the Born charges' forces lowered it by 2 to 6%. VASP's force constants, with our own sum, gave 7% more in one cell. Twice the atoms moved GeSe₂'s by −1 ± 3%.", "cautions": ["Some of these results are doubtful; see the notes after them."], "at_300_k_w_per_m_k": 0.121, "its_standard_error_over_the_cells": 0.003, "by_cell_at_300_k_w_per_m_k": {"1": 0.133, "2": 0.116, "3": 0.127, "4": 0.113, "5": 0.12, "6": 0.118}, "thermal_diffusivity_at_300_k_mm2_per_s": 0.095, "by_temperature_w_per_m_k": {"100 K": 0.113, "150 K": 0.118, "200 K": 0.12, "250 K": 0.121, "300 K": 0.121, "400 K": 0.122, "500 K": 0.122, "600 K": 0.122}, "notes_on_the_results": {"cautions": ["In cell 5, some interpolated modes away from Γ are imaginary, and are left out."]}}, "minimum_thermal_conductivity": {"method": "Cahill and Pohl's formula, for comparison, with the speeds of sound from Voigt's averages of VASP's r²SCAN+rVV10 elastic constants. For those a learned potential proposed how the ions follow a strain.", "known_error": "It reads high. For about 35 chalcogenides, the value at 300 K was a median 1.3 times the measured one, and 1.1 to 2.1 for eight in ten. Such cells' Young's moduli average about 14% under the measured ones, so the speeds are probably a little low.", "longitudinal_and_transverse_speeds_km_per_s": [2.05, 1.07], "at_300_k_w_per_m_k": 0.24, "at_high_temperature_w_per_m_k": 0.24}, "thermodynamics": {"method": "Our harmonic sums over the same r²SCAN+rVV10 modes of our DFT code, at constant volume.", "known_error": "They weren't checked against measurements. They leave out anharmonicity, expansion, the glass transition and the configurational entropy.", "heat_capacity_j_per_g_k": {"100 K": 0.257, "150 K": 0.309, "200 K": 0.339, "250 K": 0.356, "300 K": 0.366, "400 K": 0.378, "500 K": 0.384, "600 K": 0.387}, "vibrational_entropy_at_300_k_j_per_k_and_mole_of_atoms": 40.5, "zero_point_energy_mev_per_atom": 30.5}, "vibrations": {"method": "Our sums over the same harmonic r²SCAN+rVV10 modes and Allen–Feldman diffusivities of our DFT code, with the cells pooled. A participation ratio is 1 where all atoms share a mode's energy equally.", "known_error": "They weren't checked against measurements. In four cells of various glasses, VASP's wavenumbers agreed within about 5 cm⁻¹ (root mean square). So small a cell describes the lowest band poorly, and overstates a localised mode's participation ratio.", "columns": ["per cent of the modes", "their mean diffusivity in mm²/s", "per cent of the conductivity at 300 K", "their mean participation ratio at Γ", "per cent of the infrared intensity at Γ, by the Born charges of every cell"], "by_wavenumber_per_cm": {"0 to 50": [20.0, 0.252, 57.0, 0.44, 1.8], "50 to 100": [21.7, 0.127, 31.0, 0.41, 7.1], "100 to 150": [14.1, 0.055, 8.5, 0.25, 6.6], "150 to 200": [8.1, 0.015, 1.3, 0.1, 7.7], "200 to 250": [10.4, 0.01, 1.0, 0.07, 23.3], "250 to 300": [8.2, 0.007, 0.5, 0.06, 14.0], "300 to 350": [7.0, 0.005, 0.3, 0.04, 22.2], "350 to 400": [6.9, 0.005, 0.3, 0.04, 12.2], "400 to 450": [1.7, 0.001, 0.0, 0.03, 2.2], "450 to 500": [1.7, 0.001, 0.0, 0.03, 2.4], "500 to 550": [0.2, 0.0, 0.0, 0.02, 0.6]}}, "dielectric_response": {"method": "Perturbation theory in r²SCAN+rVV10 by our DFT code, on one shifted k-point, with the ions' part from the harmonic modes at Γ. One soft mode can dominate that part in a cell, so these are medians over every cell.", "known_error": "These weren't checked against measurements, and defect levels in a quenched cell's gap can inflate them. In 99 chalcogenide cells the electronic constant was a median 6% above that of a method in VASP, and the static one 9%.", "electronic_dielectric_constant": 6.06, "static_dielectric_constant": 7.01, "mean_born_charges_e": {"As": 1.48, "S": -0.3, "Se": 0.0}}, "run_times": ["r²SCAN+rVV10 relaxation, perturbation theory with a field and Allen–Feldman sums in our DFT code, 6 runs (96 to 101 atoms): 710 to 1,218 s each on 16 vCPUs (AMD EPYC)."]}